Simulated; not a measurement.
{"formula": "K3GeF7", "space_group": "P4/mbm", "property": "refractive index and optical absorption", "method": {"name": "r²SCAN by independent particles, moved to HSE06's gap, without excitons, local fields, phonons or spin–orbit coupling", "program": "dft", "known_error": "In our tests on 54 crystals with direct gaps over 1.2 eV, it missed the refractive index measured below the gap by 3% on average, while Abbe numbers were about a quarter too high, and absorption near the edge was often only half the measured."}, "notes": ["The onsets rest on HSE06's gap, which is too narrow in such halides, and leave out excitons, which lower a real edge and so take back part of that error. In our tests on five, that gap lay from 1.5 eV under the measured edge of absorption to 0.3 above it.", "The remaining notes are on the crystal's structure and ground state.", "The gap of a halide in r²SCAN is typically 25 to 35% too narrow, by our tests."], "values": {"refractive_index_at_long_wavelengths": 1.41, "electronic_permittivity": 1.98, "refractive_index_at_589_nm": 1.41, "refractive_index_at_589_nm_by_polarisation": {"across c": 1.41, "along c": 1.42}, "birefringence_at_long_wavelengths": 0.004, "birefringence_at_589_nm": 0.004, "abbe_number": 110, "onset_of_direct_absorption_at_1_per_μm_eV": 7.33, "onset_above_band_gap_eV": 0.12, "onset_of_direct_absorption_at_10_per_μm_eV": 9.8, "direct_absorption_at_589_nm_per_μm": 0, "efficiency_of_an_ideal_solar_cell_0.5_μm_thick_by_direct_absorption_percent": 0.0}, "structure": {"cell": {"a": 7.753, "c": 5.611}, "sites": [["K", "2a", 0, 0, 0], ["K", "4h", 0.1904, 0.6904, 0.5], ["Ge", "2d", 0, 0.5, 0], ["F", "2b", 0, 0, 0.5], ["F", "4g", 0.1638, 0.6638, 0], ["F", "8k", 0.3859, 0.8859, 0.2308]], "relaxed_in": "r²SCAN", "starting_structure": "a guess, made by putting other elements into another crystal's structure, and relaxing or resizing it with learned potentials"}, "ground_state": {"method": "r²SCAN", "program": "dft", "energy_above_hull_meV_per_atom": 9, "magnetic_order": "none"}, "notes_on_the_results": {"notes": ["Every transition is moved up by 1.36 eV, which makes the least direct gap 7.20 eV, as in HSE06. That is also its band gap.", "The transition across r²SCAN's least direct gap, at Γ, is weak: its Kane energy 2|p|²/m is 0.67 eV, as a mean over polarisations (0.69 across c and 0.64 along c). That is summed over the 4 transitions within about 0.03 eV of the lowest. The first transition at that point whose mean Kane energy is 1 eV or more lies 2.19 eV higher.", "The polarisations' onsets lie close together: their spread, from where one reaches 1 per μm to where all do, is 0.05 eV.", "Up to 14 eV, the mean ε₂, smoothed by 0.1 eV, has peaks of 1.3 at 10.3 eV, 0.63 at 12.3 eV and 1.8 at 13.6 eV."]}, "run_times": {"this_property": ["HSE06 single point (22 atoms, 16 k-points): 30 s on 16 vCPUs (Intel Xeon).", "r²SCAN single point with independent-particle optics (22 atoms, 48 k-points, 12-point k-mesh for the optics, 166 bands, k·p interpolation between the k-points): 1.9 min on 4 vCPUs (Intel Xeon).", "r²SCAN single point with independent-particle optics (22 atoms, 48 k-points, 1 k-point for the optics, 48 empty bands): 28 s on 4 vCPUs (Intel Xeon).", "Together these used 18 vCPU-minutes."]}}